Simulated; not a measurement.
{"formula": "C11H5F4NO", "space_group": "P-1", "property": "band gap", "method": {"name": "HSE06, without phonons or spin–orbit coupling, but for the values that name the coupling", "program": "dft", "known_error": ""}, "notes": ["Coordinates of k are in the reciprocal axes of the conventional cell."], "structure": {"cell": {"a": 4.93, "b": 7.047, "c": 13.054, "alpha": 100.26, "beta": 96.89, "gamma": 99.53}, "sites": [["C", "2i", 0.0102, 0.2875, 0.0904], ["C", "2i", 0.0293, 0.1243, 0.1475], ["C", "2i", 0.0356, 0.8092, 0.2514], ["C", "2i", 0.0465, 0.6547, 0.3055], ["C", "2i", 0.1928, 0.191, 0.8249], ["C", "2i", 0.1965, 0.0364, 0.8749], ["C", "2i", 0.2555, 0.1287, 0.2219], ["C", "2i", 0.2631, 0.9727, 0.2756], ["C", "2i", 0.2714, 0.6546, 0.378], ["C", "2i", 0.4902, 0.9701, 0.3515], ["C", "2i", 0.4978, 0.8141, 0.4005], ["H", "2i", 0.2341, 0.5065, 0.0373], ["H", "2i", 0.373, 0.0371, 0.933], ["H", "2i", 0.3658, 0.3141, 0.8422], ["H", "2i", 0.4282, 0.2523, 0.2416], ["H", "2i", 0.4313, 0.3564, 0.0928], ["O", "2i", 0.2215, 0.686, 0.9478], ["N", "2i", 0.2474, 0.4033, 0.083], ["F", "2i", 0.1698, 0.4964, 0.7126], ["F", "2i", 0.2784, 0.5073, 0.428], ["F", "2i", 0.2832, 0.1901, 0.5301], ["F", "2i", 0.2947, 0.8787, 0.6242]], "relaxed_in": "r²SCAN+rVV10", "starting_structure": "a measured one from the Crystallography Open Database"}, "values": {"band_gap_eV": 3.45, "gap_type": "indirect, but nearly direct", "valence_top_at": "zone-boundary point k = (0, 0.5, −0.5)", "conduction_bottom_at": "Γ", "least_direct_gap_eV": 3.47, "least_direct_gap_at": "zone-boundary point k = (0, 0.5, 0)", "band_gap_with_spin_orbit_eV": 3.45}, "ground_state": {"method": "r²SCAN+rVV10", "program": "dft", "energy_above_hull_meV_per_atom": 285, "band_gap_eV": 2.73, "magnetic_order": "none"}, "notes_on_the_results": {"notes": ["Spin–orbit coupling doesn't change the gap in r²SCAN on this structure, and so is taken not to change HSE06's."]}, "run_times": {"this_property": ["HSE06 single point with band energies (44 atoms, 30 k-points, bands at 6 k-points): 33 s on 32 vCPUs (AMD EPYC).", "r²SCAN single point, 2 runs (44 atoms): 9 s (24 k-points) and 21 s (120 k-points) on 16 vCPUs (AMD EPYC).", "r²SCAN single point with band energies, 2 runs (44 atoms, 24 k-points): 13 s (bands at 23 k-points) and 20 s (bands at 97 k-points) on 16 vCPUs (AMD EPYC).", "r²SCAN+SOC single point with band energies (44 atoms, 24 k-points, with a search for the band edges over many further k-points): 20 s on 16 vCPUs (AMD EPYC).", "Together these used 40 vCPU-minutes.", "Of these, the runs added for a study of the band edges with spin–orbit coupling (methods run: r²SCAN, r²SCAN+SOC) used 22 vCPU-minutes.", "A calculation may also rest on runs that weren't added for it."]}}